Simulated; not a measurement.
{"formula": "ZnS", "space_group": "P6_3mc", "property": "point defect", "of": {"defect": "Zn vacancy", "site": ["Zn", "2b", "1/3", "2/3", 0.2499]}, "method": {"name": "HSE06 supercell at one k-point, with the atoms relaxed from where r²SCAN left them after a search in PBEsol, and corrected for its size, with r²SCAN's changes of energy in a larger supercell of 112 atoms", "program": "VASP 6.6.1, with our DFT code for the band gap and the permittivities, and pydefect 0.10.1 for the correction", "known_error": "This sort of defect wasn't checked systematically, but donors' levels deeper than 0.1 eV were 0.3 eV from measured ones on average, and anion vacancies' 0.5 eV; it binds localised holes less deeply than our study in r²SCAN, by up to 2 eV in the widest gaps; those tests had no larger supercell and no relaxation in the hybrid."}, "notes": ["At a charge of 0 or above, the vacancy's holes can bond the anions around it in many ways. So further starting structures brought those anions together, or moved one towards the empty site. The most promising new structures, if any, were also relaxed in r²SCAN, and count where it finds them clearly lower. A still lower one isn't ruled out.", "Only the nearest neighbours are listed, so longer bonds may be left out. An element's sites are numbered in the order in which the structure lists them.", "The remaining notes are on the crystal's structure and ground state.", "The gap in r²SCAN is typically 20 to 30% too narrow, by our tests."], "caution": "Some of these results are doubtful; see the notes after them.", "structure": {"cell": {"a": 3.809, "c": 12.466}, "sites": [["Zn", "2a", 0, 0, 0], ["Zn", "2b", "1/3", "2/3", 0.2499], ["S", "2a", 0, 0, 0.1871], ["S", "2b", "1/3", "2/3", 0.4375]], "relaxed_in": "r²SCAN", "starting_structure": "a measured one from the Crystallography Open Database"}, "values": {"host_band_gap_eV": 3.4, "stable_charges": [2, 0, -2], "further_charges_may_be_stable": true, "transition_levels": [{"charges": "+2/0", "above_valence_band_eV": 0.64, "below_conduction_band_eV": 2.77}, {"charges": "0/-2", "above_valence_band_eV": 0.99, "below_conduction_band_eV": 2.42}]}, "ground_state": {"method": "r²SCAN", "program": "our DFT code", "energy_above_hull_meV_per_atom": 0, "magnetic_order": "none"}, "notes_on_the_results": {"notes": ["Charges from +4 to −2 were calculated, in a supercell of 56 atoms whose images lie 10.1 Å apart. There, at one mean-value k-point, away from Γ, VASP relaxed 67 defect structures with PBEsol, and then, with r²SCAN, the best at each charge that the defect held. A relaxation stops, often at its first step in the second functional, once it is predicted to gain under 4 meV more in the first or 8 meV in the second, and that gain is counted. One that runs out of steps may have up to 50 meV left. The size correction (after Kumagai and Oba) uses a static permittivity of 8.4 to 8.6 by axis. Each of two sites of Zn had its own search through the charges. The numbers here are for the site Zn2, on which the defect costs least in r²SCAN, to within 0.1 eV, in mid-gap.", "VASP then relaxed the perfect cell and eight of the defect's structures in HSE06, on the same lattice. The perfect cell's atoms moved by up to 0.01 Å, which gained 0.00 eV, and the defect's structures were given the same moves beforehand. The valence-band top is the perfect cell's highest level, moved by r²SCAN's step from its k-point to the true top, and the gap of 3.4 eV is HSE06's by our DFT code.", "A hybrid can put a charge's structures and spins in another order than r²SCAN does, and tends to favour bonds between anions. So any other one that r²SCAN had relaxed was to be repeated too, if by r²SCAN's differences of energy it would come within 0.5 eV of being stable in HSE06, or within 0.8 eV where it has more such bonds than r²SCAN's choice. That added one relaxation, at a charge of +2, but that changes none of the stable states. These states were compared only in the first supercell.", "With r²SCAN, VASP also relaxed the states that are stable or nearly so in a larger supercell, of 112 atoms whose images lie 13.2 Å apart, and corrected them likewise. That changed their energies by −0.09 eV at +3, −0.02 eV at +2, +0.07 eV at +1, +0.03 eV at 0, +0.11 eV at −1 and −0.03 eV at −2. HSE06 wasn't run in that cell, and its energies at those charges are given the same changes. A still larger cell might move a level by up to as much again, either way.", "As the Fermi level rises through the gap, the defect's charge goes from +2 to 0, then −2. (+2/0) lies 0.64 eV above the valence-band top and 2.77 eV below the conduction-band bottom. It takes more than one electron at once (negative U), and there the charge +1 lies 0.52 eV higher. (0/−2) lies 0.99 eV above the valence-band top and 2.42 eV below the conduction-band bottom. It takes more than one electron at once, but there the charge −1 lies 0.06 eV higher, so near that a negative U isn't shown.", "Counting from the valence-band top, the study from r²SCAN's energies, in the same gap, has (+2/−1) unsettled at 0.54 eV; (−1/−2) at 1.20 eV. That study's energy at a charge of −1 isn't plain r²SCAN's, whose self-interaction tends to spread a carrier. The trapped hole's energy is taken from its orbital, as calculated in the same structure without that carrier.", "At a charge of −2, its 4 nearest S (at first 2.34 Å away) move about 0.1 Å inwards. At a charge of 0, its 4 nearest S (at first 2.34 Å away) move by 0.1 to 0.5 Å inwards, and two S have formed a bond of 2.09 Å. At a charge of +2, one S atom nearby moves 2.1 Å, into the empty site, and then has 2 S at 2.07 Å.", "At a charge of +4 it can rearrange, but the best such structure that was found misses being stable by 0.50 eV where it comes nearest: one S atom nearby moves 2.0 Å, into the empty site, and then has 2 S at 1.96 to 2.08 Å, while one other S atom moves 1.9 Å towards the site, and 4 atoms have between them formed 3 S–S bonds of 1.96 to 2.08 Å.", "The defect's own relaxation in HSE06 gained 0.04 eV at +4, 0.04 eV at +3, 0.03 eV at +2, 0.03 eV at +1, 0.03 eV at 0, 0.02 eV at −1 and 0.02 eV at −2. With self-interaction taken out, the study in r²SCAN traps a hole 1.20 eV from the valence-band top, at a charge of −1. Methods can differ by half an eV or more on such a carrier, even on one structure.", "The following capture's numbers are only for information, and aren't settled, since one of its two states isn't counted as stable. At a charge of 0 the defect can capture an electron from the conduction-band bottom, which frees 2.36 eV. The atoms then move, by 11.1 amu^½ Å in mass-weighted distance, and give 2.57 eV to phonons, which is more than that, so it gives off no light. Of that relaxation, 0.13 eV is the correction for the cell's size, mostly for the ions' polarisation beyond it. The motion and its forces are only those within the cell. By the forces that set off that motion, the phonons' mean energy is 23 meV, and so the Huang–Rhys factor is 112. The two states' parabolas cross 0.00 eV up, which is the classical barrier to capture without light. Any error in HSE06's gap passes into these energies. This capture is at the level (0/−1), 1.04 eV above the valence-band top and 2.36 eV below the conduction-band bottom. That isn't among the levels above, since the state at a charge of −1 misses being stable by 0.06 eV where it comes nearest. In that state, with one unpaired electron and 50% of the atoms' spin on one S, its 4 nearest S (at first 2.34 Å away) move about 0.1 Å inwards.", "The levels on the other site are only for information, and are from r²SCAN's energies in the first supercell, counted from HSE06's valence-band top. On Zn1 it costs 0.01 eV more in mid-gap, and has (+2/0) at 0.51 eV; (0/−1) unsettled at 0.51 eV; (−1/−2) at 1.34 eV.", "HSE06 often makes so wide a gap too narrow, by a few tenths of an eV or, in the widest, by over 2 eV, so levels may lie further from one edge or both than is given, and one just inside the true gap may be missed.", "Another form of this crystal is 1 meV per atom lower, so this one may be unstable to a distortion that this supercell can't hold."]}, "run_times": {"this_property": ["Our DFT code, r²SCAN single point (8 atoms, 72 k-points): 7 s on 4 vCPUs (AMD EPYC).", "Our DFT code, HSE06 single point (8 atoms, 72 k-points): 16 s on 16 vCPUs (AMD EPYC).", "Our DFT code, r²SCAN single point with band energies (8 atoms, 192 k-points, bands at 4 k-points): 6 s on 4 vCPUs (AMD EPYC).", "Our DFT code, r²SCAN DFPT Γ-point phonons, permittivity and Born charges with their ground state (8 atoms, 147 k-points, further k-points of its own for the field's response): 23 s on 16 vCPUs (AMD EPYC).", "pydefect, finite-size charge corrections, 94 runs: 2 to 5 s each on 4 vCPUs, summing to 3.8 min.", "Its runs, timed or not, include those on the perfect crystal, and the semilocal search for the defect's structures."]}}